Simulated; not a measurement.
{"formula": "CsBaPuCl6", "space_group": "P-31c", "property": "effective masses", "method": {"name": "r²SCAN+rVV10 without spin–orbit coupling or phonons, as the bare bands' conductivity masses, averaged over each edge's carriers at 300 K", "program": "The DFT code and BoltzTraP2 26.3.1"}, "notes": ["A carrier's mass is the harmonic mean over directions.", "The distance to the next band is the least at one k-point, among the states within 0.1 eV of the edge.", "The masses are averaged over magnetic domains.", "A density-of-states mass is that of one band with both spins which would hold as many carriers.", "The moments are held in their order, which a real crystal may have lost at 300 K. Another order, even of nearly the same energy, can halve or double a heavy mass.", "Values are capped at 50 mₑ. A heavier mass is only rough, and the interpolation's noise can make it far too light.", "In reality an actinide's 5f bands are much changed by spin–orbit coupling and by correlation, which are left out, so the figures for any edge that is made of them are only a rough guide.", "The remaining notes are on the crystal's structure and ground state.", "A partly filled 5f shell has several states in r²SCAN, and a calculation can end in one that is up to 0.1 eV per atom above the lowest, with another gap and another ranking of the magnetic orders.", "r²SCAN puts the filled 5f levels of plutonium too high and the empty ones too low, so the real gap may be much wider than r²SCAN's, as it was by 1.5 to 2 eV in our tests of three dioxides.", "With spin–orbit coupling a gap in r²SCAN+rVV10 is usually too narrow, so it needn't be nearer the real one than the gap without.", "r²SCAN+rVV10 can choose the wrong magnetic order, or give one to a crystal that really has none."], "caution": "Some of these results are doubtful; see the notes after them.", "values": {"electron_mass_mₑ": "over 50", "electron_masses_by_direction_mₑ": {"in the ab plane": "over 50", "along c": "over 50"}, "electron_density_of_states_mass_mₑ": 18, "effective_density_of_conduction_states_at_300_K_per_cm3": 1.9e+21, "conduction_bottom_at": "M", "distance_to_the_next_conduction_band_of_its_spin_eV": 0.0, "distance_to_the_conduction_bottom_of_the_other_spin_eV": 1.64, "hole_mass_mₑ": "over 50", "hole_masses_by_direction_mₑ": {"in the ab plane": "over 50", "along c": "over 50"}, "hole_density_of_states_mass_mₑ": 23, "effective_density_of_valence_states_at_300_K_per_cm3": 2.7e+21, "valence_top_at": "Γ", "distance_to_the_next_valence_band_of_its_spin_eV": 0.0, "distance_to_the_valence_top_of_the_other_spin_eV": 2.64}, "structure": {"cell": {"a": 7.824, "c": 13.005}, "sites": [["Cs", "2b", 0, 0, 0], ["Ba", "2c", "1/3", "2/3", 0.25], ["Pu", "2d", "2/3", "1/3", 0.25], ["Cl", "12i", 0.0317, 0.3923, 0.6327]], "relaxed_in": "r²SCAN+rVV10", "starting_structure": "a calculated one from the Alexandria database"}, "ground_state": {"method": "r²SCAN+rVV10", "program": "dft", "energy_above_hull_meV_per_atom": 92, "magnetic_order": "ferromagnetic", "kind_of_order_is_decided_in_this_method": false}, "notes_on_the_results": {"notes": ["Electrons, whose edge lies at M: 200 mₑ in the ab plane and 1000 along c, with a harmonic mean of 280. Their density-of-states mass, that of one band with both spins which would hold as many carriers as all their valleys do, is 18.2 mₑ. At the edge's own wavevector, the next band of its spin lies 0.01 eV higher. Among the states within 0.1 eV of the edge, that vertical distance falls to zero. The other spin's edge lies about 1.64 eV higher.", "The valence band comes within 0.02 eV of its top at M too.", "Holes, whose edge lies at Γ: 15000 mₑ in the ab plane and 8300 along c, with a harmonic mean of 12000. Their band comes within 0.02 eV of that edge at M, where the gap counts as direct. Their density-of-states mass, that of one band with both spins which would hold as many carriers as all their valleys do, is 22.5 mₑ. Two bands of one spin meet at the edge, to within 5 meV. The other spin's edge lies about 2.64 eV lower.", "The gap of these bands, 1.14 eV, is well under HSE06's, 3.71, so their edges may be other states than the real ones, or have other shapes.", "The interpolation failed our checks on a uniform k-mesh of 81 points, so these masses are from one of 256, with any finer points near the band edges.", "The remaining notes are on the crystal's structure and ground state.", "The ground state's moments on plutonium are the spins alone, without the orbital moments that spin–orbit coupling brings. The real moments on plutonium, and their order, may be quite different, or they may vanish.", "The magnetic order is undecided, since the lowest states are too close to rank with confidence. The spins lie 7.8 Å or more apart and hardly couple, so they would be paramagnetic at all but the lowest temperatures.", "A distortion to a lower symmetry strains the crystal by up to 0.5% and shifts atoms by up to 0.04 Å, which is averaged out in the structure that is given."], "on_the_method": {"known_error": "We have no test on magnets or on bands as narrow as its electrons' and holes', whose masses depend strongly on the functional, and whose real carriers often hop as small polarons."}}, "run_times": {"this_property": ["r²SCAN+rVV10 single point with band energies, 8 runs (18 atoms, 60 k-points, spin-polarised): from 1.8 min (bands at 28 k-points) to 15 min (bands at 320 k-points) on 16 vCPUs (Intel Xeon), summing to 55 min.", "BoltzTraP2, band interpolation and Boltzmann transport, 2 runs (18 atoms, 10 bands): 3 s (78 irreducible k-points) and 4 s (28 irreducible k-points) on 4 vCPUs (AMD EPYC).", "Together these used 15 vCPU-hours."]}}